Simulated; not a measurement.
{"formula": "Bi2WO6", "space_group": "Aea2", "property": "relaxed structure and ground state", "method": {"name": "PBE", "program": "VASP 6.6.1", "in_general": "The crystal is relaxed with density functional theory in VASP, a plane-wave PAW code, using PBE, a GGA functional, with spin. DFT starts from a learned potential's guess (PET-MAD or PET-OMat) where that lies near the starting structure, and from the starting structure too where the guess goes far. A few collinear magnetic orders are tried wherever a moment survives, and the relaxation keeps the starting symmetry unless such an order lowers it. All this is at 0 K, for perfectly ordered crystals, without zero-point energy, spin–orbit coupling, a Hubbard U or long-range dispersion forces. VASP gives the energies, forces and stresses, and our own optimiser moves the atoms and the cell, with the stress corrected for the finite cutoff.", "caveats": ["Spin–orbit coupling, which is left out, may narrow this gap. In our tests on 266 insulators with bismuth, pooled over methods from PBE and r²SCAN to hybrids and G₀W₀, it took 0.45 eV off the gap in the median, and up to 1.7."]}, "structure": {"cell": {"a": 5.565, "b": 16.858, "c": 5.612}, "sites": [["Bi", "8b", 0.0269, 0.1741, 0], ["W", "4a", 0, 0, 0.4529], ["O", "8b", 0.0882, 0.1044, 0.3744], ["O", "8b", 0.2352, 0.2502, 0.7142], ["O", "8b", 0.2396, 0.4765, 0.1575]], "relaxed_in": "PBE", "starting_structure": "a measured one from the Crystallography Open Database", "before_relaxation": {"space_group": "Pca2_1", "cell": {"a": 5.434, "b": 16.432, "c": 5.456}, "sites": [["Bi", "4a", 0.0141, 0.0747, 0], ["Bi", "4a", 0.0261, 0.5803, 0.488], ["W", "4a", 0.0016, 0.7512, 0.015], ["O", "4a", 0.045, 0.1388, 0.595], ["O", "4a", 0.071, 0.6435, 0.078], ["O", "4a", 0.205, 0.7651, 0.771], ["O", "4a", 0.212, 0.265, 0.848], ["O", "4a", 0.238, 0.999, 0.282], ["O", "4a", 0.241, 0.5032, 0.773]]}}, "values": {"volume_Å3_per_atom": 14.63, "density_g_per_cm3": 8.8, "formation_energy_eV_per_atom": -1.699, "band_gap_eV": 2.34, "least_direct_gap_eV": 2.34, "magnetic_order": "none"}, "measured": ["The calculation began from the structure of COD 2108252 (Okudera et al., Acta Crystallographica B, 2018, doi:10.1107/S2052520618006133)."], "notes_on_the_results": {"notes": ["Relaxed Bi₂WO₆: space group Aea2, 18 atoms in the primitive cell, 14.63 Å³ per atom, 8.80 g/cm³", "The crystal began in space group Pca2_1 with 36 atoms in the primitive cell, and ended within 0.03 Å of this higher symmetry.", "Neighbours: Bi has 6 O at 2.20 to 2.61 Å [1 more O at 3.13 Å]. W has 6 O (2 at 1.80, 2 at 1.88 and 2 at 2.24 Å) [WO₆ octahedron, uneven bonds, angles 80 to 101°]. O1 has 1 W at 1.88 Å and 2 Bi at 2.43 and 2.54 Å. O2 has 4 Bi at 2.20 to 2.61 Å. O3 has 2 W at 1.80 and 2.24 Å (156° apart). The shortest Bi–Bi distance is 3.75 Å, Bi–W 3.89 Å and W–W 3.95 Å.", "DFT ends in this structure both from the starting structure and from a learned potential's guess.", "Formation energy: −1.699 eV per atom, from rhombohedral Bi (space group R-3m), bcc W (space group Im-3m) and O₂ molecules.", "Magnetism: no moments survive from a start with parallel spins.", "Band gap (PBE): 2.34 eV, direct, at the zone-boundary point k = (0, 1, 0). Spin–orbit coupling, which is left out, may narrow this gap. In our tests on 266 insulators with bismuth, pooled over methods from PBE and r²SCAN to hybrids and G₀W₀, it took 0.45 eV off the gap in the median, and up to 1.7. Here k is in the reciprocal axes of the conventional cell."]}, "run_times": {"this_calculation": ["The learned potential PET-MAD, first guess at the structure, which DFT may not use (36 atoms): 10 s on 4 vCPUs (AMD EPYC).", "VASP, PBE single point, 4 runs: from 92 s (18 atoms, 72 k-points) to 7.1 min (36 atoms, 12 k-points, spin-polarised, light settings) on 32 vCPUs, summing to 15 min.", "The learned potential PET-OMat, finite-difference Hessian to precondition DFT's relaxation, 5 runs: from 10 s (18 atoms) to 18 s (36 atoms) on 4 vCPUs, summing to 67 s.", "VASP, PBE relaxation, 5 runs: from 39 s (18 atoms, 24 k-points, 1 step) to 18 min (36 atoms, 9 k-points, 10 steps) on 32 vCPUs, summing to 50 min.", "VASP, PBE single point with band energies (18 atoms, 36 k-points, bands at 48 k-points): 2.5 min on 32 vCPUs (Intel Xeon).", "Together these used 36 vCPU-hours."]}}